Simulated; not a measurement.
{"formula": "Gd2WO6", "space_group": "C2/c", "property": "effective masses", "method": {"name": "r²SCAN without spin–orbit coupling or phonons, as the bare bands' conductivity masses, averaged over each edge's carriers at 300 K", "program": "The DFT code and BoltzTraP2 26.3.1"}, "notes": ["A carrier's mass is the harmonic mean over directions.", "The distance to the next band is the least at one k-point, among the states within 0.1 eV of the edge.", "Spin–orbit coupling on its heavy atoms can change the masses markedly.", "The moments are held in their order, which a real crystal may have lost at 300 K. Another order, even of nearly the same energy, can halve or double a heavy mass.", "Values are capped at 50 mₑ. A heavier mass is only rough, and the interpolation's noise can make it far too light.", "Coordinates of k are in the reciprocal axes of the conventional cell.", "The remaining notes are on the crystal's structure and ground state.", "In a wide-gap oxide of Ti, V, Nb, Ta, Mo or W, the gap in r²SCAN is typically 0 to 15% below the measured edge of absorption, by our tests.", "r²SCAN can choose the wrong magnetic order, or give one to a crystal that really has none."], "caution": "Some of these results are doubtful; see the notes after them.", "structure": {"cell": {"a": 16.426, "b": 11.174, "c": 5.424, "beta": 107.65}, "sites": [["Gd", "4e", 0, 0.1082, 0.25], ["Gd", "4e", 0, 0.6332, 0.25], ["Gd", "8f", 0.1715, 0.1155, 0.884], ["W", "8f", 0.1533, 0.3544, 0.4366], ["O", "8f", 0.0761, 0.238, 0.5804], ["O", "8f", 0.0802, 0.4658, 0.4826], ["O", "8f", 0.092, 0.0161, 0.0784], ["O", "8f", 0.1044, 0.2797, 0.1272], ["O", "8f", 0.2306, 0.295, 0.7328], ["O", "8f", 0.2328, 0.4478, 0.3604]], "relaxed_in": "r²SCAN", "starting_structure": "a calculated one from the Open Quantum Materials Database"}, "values": {"electron_mass_mₑ": 6.0, "electron_masses_by_direction_mₑ": {"at 12° from c": 2.9, "at 12° from the normal to the bc plane": 9.7, "along b": 18}, "electron_density_of_states_mass_mₑ": 6.7, "effective_density_of_conduction_states_at_300_K_per_cm3": 4.4e+20, "conduction_bottom_at": "zone-boundary point k = (0.5, 0.5, −0.5)", "distance_to_the_next_conduction_band_of_its_spin_eV": 0.04, "hole_mass_mₑ": 2.9, "hole_masses_by_direction_mₑ": {"along c": 0.97, "normal to the bc plane": "over 50", "along b": "over 50"}, "hole_density_of_states_mass_mₑ": 6.2, "effective_density_of_valence_states_at_300_K_per_cm3": 3.9e+20, "valence_top_at": "Γ", "distance_to_the_next_valence_band_of_its_spin_eV": 0.13}, "ground_state": {"method": "r²SCAN", "program": "dft", "energy_above_hull_meV_per_atom": 0, "magnetic_order": "antiferromagnetic", "kind_of_order_is_decided_in_this_method": false}, "notes_on_the_results": {"notes": ["Holes, whose edge lies at Γ: 0.97 mₑ along c, 98 normal to the bc plane and 200 along b, with a harmonic mean of 2.88. Their density-of-states mass, with all bands and valleys, is 6.20 mₑ. At the edge's own wavevector, the next band of its spin lies 0.14 eV lower. Among the states within 0.1 eV of the edge, that vertical distance falls to about 0.13 eV.", "The remaining notes are on the crystal's structure and ground state.", "The magnetic order is undecided, since the lowest states are too close to rank with confidence."], "on_the_method": {"known_error": "We have no test on magnets or on bands as narrow as its electrons', whose masses depend strongly on the functional, and whose real carriers often hop as small polarons."}}, "run_times": {"this_property": ["r²SCAN single point with band energies, 9 runs (36 atoms, 105 k-points, spin-polarised): from 1.8 min (bands at 37 k-points) to 4.9 min (bands at 160 k-points) on 16 vCPUs (AMD EPYC), summing to 32 min.", "BoltzTraP2, band interpolation and Boltzmann transport (36 atoms, 16 bands, 518 irreducible k-points): 7 s on 4 vCPUs (AMD EPYC).", "Together these used 8.4 vCPU-hours."]}}